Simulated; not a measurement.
{"material": "amorphous SiO₂/largely crystalline HfO₂ with an oxide layer of 50% Al and 50% In", "family": "dipole layers between amorphous silica and largely crystalline hafnia", "design": {"dopant": "Al", "codopant": "In", "share": 50}, "added_cations_1e14_per_cm2": {"Al": 3.63, "In": 3.63}, "method": "Learned potentials made this structure. NEP89 quenched the two films, and PET-MAD relaxed them, and then, with every mass set to 25 u, melted the middle of the stack at 5000 K, held it at 3200 K for 4.5 ps, cooled it to 1400 K in 9 ps and then to 100 K, and relaxed it. r²SCAN at 500 eV (PAW, Γ point, dipole correction) then relaxed it for up to 12 steps, towards 0.12 eV/Å. Atoms tagged 0 stayed where the potentials put them, and those tagged 2 moved as one body. The undoped stacks' and crystalline oxides' values were calculated beforehand in the DFT code, with the same PAW files. A threshold shift is the vacuum step of a blank, which is the same stack with a layer of HfO₂, less this stack's.", "check_against_measurements": "This method missed its check: for six elements, differences between mean shifts were 0.32 V off, where 0.25 was allowed and predicting no change gives 0.44. That supports a large change's direction, and not its size. The other quantities are unchecked. Measured with Al alone, in other stacks: +40 mV for each 10¹⁴/cm² (Suarez-Segovia et al., IEEE Electron Device Letters), and +0.12 V for 0.56 nm of its oxide (Zheng et al., IEEE Transactions on Electron Devices, 2022). No measured shift was compared for In.", "limits": "There is no silicon channel, gate metal or fixed charge, and the layer was put at the interface by hand. The potentials have no explicit long-range electrostatics. PET-MAD's energies favour large dipoles more than r²SCAN's do, so it probably exaggerates differences between layers. The slab's free faces can set its gap. The melt's height is fixed by an assumed volume for each oxide, which the added thickness mostly repeats.", "note": "This is one small glass. Its step scatters from glass to glass by 0.6 to 1.2 V, depending on the layer, so only the mean of many is a prediction. A state's shares are as the DFT code divides it among the atoms, and another division would give other shares.", "zero_of_the_shifts": "The blank only adds HfO₂ to HfO₂, which should shift nothing, yet its vacuum step lies 0.26 ± 0.05 V from that of the stack with no layer, for an unknown cause. So the zero of these shifts is unsure by about that much, and those from the blank were mostly more negative than the measured ones.", "threshold_shift_of_all_cells_V": {"mean": 0.037, "standard_error": 0.075, "cells": 128, "mean_from_the_stack_with_no_layer": 0.302}, "r2SCAN": {"vacuum_step_hafnia_less_silica_eV": -1.583, "slab_gap_eV": 3.379, "highest_filled_state_shares": {"O": 0.94, "Si": 0.0, "Hf": 0.04, "Al": 0.01, "In": 0.01}, "lowest_empty_state_shares": {"O": 0.54, "Si": 0.04, "Hf": 0.04, "Al": 0.01, "In": 0.37}, "threshold_shift_V": 0.121, "largest_force_left_eV_per_angstrom": 0.096, "dopants": {"Al": {"effective_coordination_number": 4.44, "oxygen_bond_angstrom": 1.815, "share_of_its_oxygens_on_Si": 0.38, "share_of_its_oxygens_on_Hf": 0.56}, "In": {"effective_coordination_number": 4.6, "oxygen_bond_angstrom": 2.113, "share_of_its_oxygens_on_Si": 0.5, "share_of_its_oxygens_on_Hf": 0.36}}, "Si_O_Si_bridges": 41, "oxygens_on_one_Si": 14, "O_O_bonds": 0}, "structure_from_the_learned_potentials": {"cell_angstrom": [10.5, 10.5, 29.0], "elements": "O Si O O O O O O O O O O O Si Si Si O O Si Si O O O O Si Si O Si Si O Si O Si O O O O Si O Si Si O O O Si O O O O O Si O O O O O O O Si O Si O Si O O Si Si Si Si O O O Hf O O Hf Hf O O O O O O O O O O O O Hf O O O Hf O Hf O O O O O O Hf O Hf O O Hf Hf Hf O O Hf O O O Hf Hf O O O O Hf O Hf Hf O Hf O Hf O Hf O O Hf Hf O O O Hf O O O Hf O Al O Al In In O O O O O O In In O Al O O Al O", "tags": "01100111000100001100110111110001100100111000001010010110000111100011001111121122222111212221111211212221112211212222112211212122112221122211121211111111111111111111", "positions_angstrom": [[9.02, 7.674, 6.239], [8.367, 7.998, 12.34], [1.004, 7.161, 10.948], [6.569, 7.898, 8.848], [5.704, 0.952, 7.89], [4.098, 1.184, 19.933], [7.988, 9.546, 12.687], [2.511, 1.497, 10.175], [7.184, 9.766, 6.301], [5.627, 4.313, 5.672], [6.888, 3.154, 7.557], [1.173, 1.036, 12.659], [9.786, 10.264, 6.198], [10.114, 6.482, 6.577], [3.222, 9.884, 6.519], [6.782, 3.162, 5.929], [7.2, 7.173, 13.155], [0.972, 9.058, 12.71], [4.653, 4.762, 6.938], [9.652, 3.538, 6.213], [5.712, 6.205, 10.625], [0.631, 10.359, 14.976], [3.261, 10.345, 8.071], [6.056, 2.61, 9.92], [4.354, 6.361, 11.565], [2.139, 7.812, 9.967], [1.892, 9.424, 9.899], [0.79, 7.479, 12.53], [9.175, 4.836, 8.835], [6.327, 1.685, 5.438], [5.993, 0.391, 6.366], [7.036, 10.062, 10.285], [1.503, 10.261, 13.621], [0.166, 2.249, 6.072], [3.303, 5.57, 6.514], [1.684, 6.717, 13.6], [5.41, 5.811, 7.904], [2.508, 6.942, 6.931], [6.804, 1.39, 12.134], [7.129, 2.637, 11.151], [7.725, 8.803, 9.521], [2.224, 7.022, 8.523], [3.272, 8.268, 6.438], [9.987, 6.098, 8.169], [8.67, 9.215, 6.729], [1.891, 0.118, 5.897], [8.403, 7.907, 10.715], [4.352, 3.371, 7.775], [8.733, 2.543, 10.848], [10.084, 5.055, 5.766], [0.534, 0.724, 6.601], [9.871, 4.694, 10.277], [1.067, 7.062, 6.219], [3.059, 10.176, 13.962], [1.039, 3.139, 11.409], [8.748, 9.251, 8.351], [8.274, 3.358, 5.357], [9.363, 3.619, 7.796], [5.638, 2.512, 8.363], [5.335, 9.854, 12.443], [6.778, 10.306, 11.87], [3.749, 4.899, 11.84], [9.973, 3.526, 11.37], [4.597, 10.316, 5.798], [0.81, 0.624, 8.23], [6.348, 6.304, 9.104], [2.104, 1.942, 11.698], [2.416, 4.111, 16.196], [2.168, 0.381, 9.12], [7.698, 5.417, 9.099], [9.687, 7.225, 12.869], [3.524, 7.477, 10.74], [3.437, 2.126, 18.363], [4.961, 2.038, 14.498], [6.856, 6.384, 16.548], [1.997, 0.789, 23.21], [8.881, 10.179, 19.547], [0.048, 8.964, 20.015], [3.746, 7.188, 23.642], [3.746, 9.995, 23.583], [7.245, 9.997, 23.59], [7.248, 1.938, 23.641], [3.747, 4.745, 23.588], [7.299, 3.579, 20.036], [1.604, 3.462, 14.967], [4.954, 6.464, 18.519], [8.987, 4.792, 21.634], [0.334, 3.638, 19.88], [8.996, 7.513, 21.826], [8.996, 0.791, 23.213], [5.495, 10.04, 21.629], [6.031, 3.838, 17.94], [5.704, 10.264, 14.929], [5.554, 4.867, 19.548], [4.771, 0.901, 17.482], [1.997, 6.04, 23.215], [9.48, 1.498, 18.912], [7.17, 6.097, 19.754], [8.986, 10.04, 21.628], [1.574, 1.469, 18.134], [7.245, 4.748, 23.596], [5.496, 4.792, 21.633], [5.498, 0.79, 23.214], [9.029, 6.92, 18.219], [3.678, 7.987, 17.776], [10.169, 2.021, 16.512], [3.746, 1.936, 23.64], [0.248, 3.376, 22.114], [1.828, 5.029, 19.522], [0.361, 7.81, 18.496], [1.994, 4.787, 21.632], [9.609, 9.504, 17.701], [3.749, 8.625, 22.112], [1.998, 2.261, 21.823], [5.497, 7.513, 21.829], [1.994, 10.036, 21.627], [7.65, 2.437, 18.333], [6.916, 7.426, 18.231], [0.244, 9.995, 23.58], [0.248, 7.188, 23.64], [3.872, 8.778, 19.721], [3.641, 3.916, 19.716], [0.247, 8.625, 22.11], [7.091, 0.754, 19.218], [7.247, 3.381, 22.117], [9.004, 5.239, 19.56], [7.248, 7.189, 23.643], [3.748, 3.376, 22.114], [0.243, 6.232, 19.911], [5.293, 10.212, 19.43], [0.248, 1.936, 23.639], [8.995, 6.042, 23.218], [5.499, 2.263, 21.828], [9.058, 3.938, 18.017], [0.552, 0.151, 16.888], [5.498, 6.041, 23.218], [8.997, 2.264, 21.826], [0.246, 4.746, 23.586], [3.993, 7.863, 15.652], [6.7, 4.487, 16.104], [3.685, 3.252, 16.69], [1.997, 7.51, 21.825], [5.595, 8.89, 17.768], [7.246, 8.63, 22.114], [5.813, 4.805, 14.416], [3.15, 6.737, 14.529], [4.421, 6.956, 13.158], [4.49, 0.577, 13.571], [4.712, 3.616, 13.112], [7.756, 5.158, 13.322], [2.919, 5.558, 15.774], [6.694, 3.909, 12.046], [7.297, 8.84, 19.871], [9.556, 3.982, 12.883], [3.572, 1.977, 12.405], [7.059, 2.202, 16.392], [5.555, 8.362, 14.255], [10.11, 3.3, 14.884], [1.777, 9.033, 17.453], [0.119, 2.781, 18.187], [2.189, 6.694, 18.433], [8.48, 4.5, 15.187], [5.648, 1.208, 15.942], [1.45, 4.107, 17.626]]}, "structure_after_r2SCAN": {"cell_angstrom": [10.5, 10.5, 29.0], "elements": "O Si O O O O O O O O O O O Si Si Si O O Si Si O O O O Si Si O Si Si O Si O Si O O O O Si O Si Si O O O Si O O O O O Si O O O O O O O Si O Si O Si O O Si Si Si Si O O O Hf O O Hf Hf O O O O O O O O O O O O Hf O O O Hf O Hf O O O O O O Hf O Hf O O Hf Hf Hf O O Hf O O O Hf Hf O O O O Hf O Hf Hf O Hf O Hf O Hf O O Hf Hf O O O Hf O O O Hf O Al O Al In In O O O O O O In In O Al O O Al O", "tags": "01100111000100001100110111110001100100111000001010010110000111100011001111121122222111212221111211212221112211212222112211212122112221122211121211111111111111111111", "positions_angstrom": [[9.02, 7.674, 6.239], [8.388, 8.008, 12.296], [1.019, 7.187, 10.914], [6.569, 7.898, 8.848], [5.704, 0.952, 7.89], [4.089, 1.395, 19.769], [8.054, 9.551, 12.669], [2.577, 1.564, 10.06], [7.184, 9.766, 6.301], [5.627, 4.313, 5.672], [6.888, 3.154, 7.557], [1.173, 1.056, 12.416], [9.786, 10.264, 6.198], [10.114, 6.482, 6.577], [3.222, 9.884, 6.519], [6.782, 3.162, 5.929], [7.221, 7.18, 13.085], [0.732, 9.114, 12.665], [4.653, 4.762, 6.938], [9.652, 3.538, 6.213], [5.739, 6.231, 10.631], [0.65, 10.579, 14.812], [3.261, 10.345, 8.071], [6.058, 2.565, 9.917], [4.408, 6.439, 11.598], [2.172, 7.829, 9.956], [1.914, 9.444, 9.922], [0.752, 7.523, 12.473], [9.175, 4.836, 8.835], [6.327, 1.685, 5.438], [5.993, 0.391, 6.366], [7.108, 10.094, 10.264], [1.455, 10.324, 13.433], [0.166, 2.249, 6.072], [3.303, 5.57, 6.514], [1.701, 6.864, 13.556], [5.41, 5.811, 7.904], [2.508, 6.942, 6.931], [7.014, 1.42, 12.128], [7.207, 2.624, 11.072], [7.727, 8.807, 9.51], [2.224, 7.022, 8.523], [3.272, 8.268, 6.438], [9.987, 6.098, 8.169], [8.67, 9.215, 6.729], [1.891, 0.118, 5.897], [8.422, 7.903, 10.68], [4.352, 3.371, 7.775], [8.793, 2.55, 10.656], [10.084, 5.055, 5.766], [0.534, 0.724, 6.601], [9.86, 4.764, 10.285], [1.067, 7.062, 6.219], [3.006, 10.138, 13.732], [1.093, 3.21, 11.263], [8.748, 9.251, 8.351], [8.274, 3.358, 5.357], [9.363, 3.619, 7.796], [5.638, 2.512, 8.363], [5.39, 9.935, 12.325], [6.853, 10.343, 11.848], [3.794, 4.988, 11.899], [10.016, 3.503, 11.254], [4.597, 10.316, 5.798], [0.81, 0.624, 8.23], [6.348, 6.304, 9.104], [2.155, 2.017, 11.568], [2.484, 4.215, 15.991], [2.168, 0.381, 9.12], [7.698, 5.417, 9.099], [9.672, 7.131, 12.793], [3.55, 7.513, 10.743], [3.421, 2.294, 18.182], [4.972, 1.975, 14.342], [6.796, 6.918, 16.096], [2.025, 0.986, 22.981], [8.902, 10.371, 19.337], [0.053, 9.122, 19.782], [3.774, 7.385, 23.413], [3.774, 10.192, 23.353], [7.273, 10.194, 23.361], [7.276, 2.135, 23.412], [3.775, 4.942, 23.358], [7.305, 3.774, 19.798], [1.66, 3.578, 14.77], [5.017, 6.662, 18.279], [9.014, 4.989, 21.405], [0.345, 3.821, 19.654], [9.023, 7.71, 21.597], [9.024, 0.988, 22.983], [5.523, 10.237, 21.4], [6.173, 4.138, 17.653], [5.71, 10.229, 14.878], [5.587, 5.048, 19.312], [4.795, 1.062, 17.349], [2.025, 6.237, 22.986], [9.509, 1.672, 18.707], [7.18, 6.298, 19.54], [9.013, 10.238, 21.399], [1.572, 1.621, 17.951], [7.272, 4.944, 23.367], [5.523, 4.988, 21.404], [5.526, 0.987, 22.985], [8.992, 7.054, 17.95], [3.654, 8.191, 17.632], [10.167, 2.188, 16.345], [3.774, 2.133, 23.411], [0.275, 3.573, 21.885], [1.84, 5.205, 19.301], [0.332, 7.969, 18.258], [2.022, 4.984, 21.403], [9.578, 9.66, 17.491], [3.776, 8.822, 21.882], [2.025, 2.458, 21.594], [5.525, 7.71, 21.6], [2.022, 10.233, 21.398], [7.681, 2.603, 18.09], [6.915, 7.67, 18.056], [0.272, 10.192, 23.351], [0.275, 7.385, 23.411], [3.908, 8.981, 19.571], [3.677, 4.114, 19.476], [0.275, 8.822, 21.881], [7.119, 0.96, 19.065], [7.274, 3.578, 21.888], [9.001, 5.412, 19.335], [7.276, 7.386, 23.414], [3.775, 3.574, 21.885], [0.234, 6.402, 19.656], [5.303, 10.448, 19.238], [0.276, 2.133, 23.41], [9.023, 6.239, 22.988], [5.527, 2.46, 21.599], [9.084, 4.121, 17.787], [0.541, 0.315, 16.714], [5.526, 6.238, 22.989], [9.025, 2.462, 21.597], [0.273, 4.943, 23.356], [3.943, 8.008, 15.6], [6.891, 4.902, 15.936], [3.725, 3.327, 16.488], [2.024, 7.707, 21.596], [5.594, 9.107, 17.6], [7.274, 8.827, 21.885], [5.95, 4.796, 14.3], [3.192, 6.891, 14.417], [4.514, 7.081, 13.161], [4.52, 0.45, 13.508], [4.772, 3.602, 13.034], [7.866, 5.196, 13.097], [3.037, 5.643, 15.6], [6.77, 3.924, 11.924], [7.334, 9.014, 19.639], [9.558, 3.874, 12.773], [3.577, 2.058, 12.303], [7.103, 2.27, 16.216], [5.808, 8.203, 14.54], [10.167, 3.421, 14.732], [1.762, 9.22, 17.286], [0.148, 2.952, 17.986], [2.2, 6.874, 18.237], [8.648, 4.802, 15.036], [5.699, 1.271, 15.791], [1.502, 4.242, 17.423]]}, "run_times": ["melt and quench of 2 cells with the learned potential PET-MAD, 64 runs (164 atoms): 1,983 to 5,738 s each on 4 vCPUs (AMD EPYC, Intel Xeon).", "r²SCAN relaxation, 128 runs (164 atoms): 97 to 1,461 s each on 16 vCPUs (AMD EPYC, Intel Xeon).", "HSE06 single point, 4 runs (164 atoms): 412 to 609 s each on 16 vCPUs (AMD EPYC)."]}